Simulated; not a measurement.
{"material": "amorphous Co₅₉Fe₂₈Y₁₃", "nominal_atomic_percent": {"Co": 59.0, "Fe": 28.0, "Y": 13.0}, "how_its_cells_were_made": "The learned potential PET-OMat-S 1.0 cooled 4 melts of about 100 atoms (starting temperature 1600 to 1900 K) at 12 to 15 K/ps, with its pressure corrected to DFT's, to 45% of their starting temperature, and then to 300 K in a few ps. VASP, in r²SCAN at one k-point, with collinear spin from a ferromagnetic start, then relaxed each glass's atoms and volume at 0 K. So fast a quench leaves more disorder than a real glass has, and the composition may really crystallise or unmix.", "cell": "Number 3 of 4. One cell's values scatter about the glass's.", "atoms_in_the_cell": {"Co": 59, "Fe": 28, "Y": 13}, "structure": {"method": "A learned potential's quench, relaxed in r²SCAN by VASP.", "cubic_cell_side_angstrom": 11.079, "positions_angstrom": {"Co": [[4.01, 4.07, 0.23], [7.25, 9.22, 0.39], [8.07, 10.71, 9.6], [3.74, 2.48, 3.67], [9.26, 4.63, 8.88], [9.86, 0.54, 7.89], [3.81, 6.21, 10.52], [0.23, 4.27, 10.07], [2.47, 0.62, 6.04], [7.1, 5.2, 7.54], [5.64, 10.05, 3.87], [9.48, 10.52, 5.79], [10.22, 8.58, 4.05], [7.21, 6.36, 4.95], [9.04, 5.41, 6.24], [7.08, 7.56, 7.08], [8.9, 4.28, 4.26], [6.41, 2.97, 0.36], [11.03, 1.03, 2.38], [4.96, 6.11, 4.09], [7.11, 5.17, 2.41], [4.59, 8.32, 7.32], [3.31, 6.26, 8.12], [0.25, 1.48, 6.29], [9.19, 6.85, 8.2], [2.43, 4.33, 9.51], [6.79, 8.69, 9.14], [0.83, 10.93, 0.47], [4.67, 1.42, 0.64], [10.99, 8.22, 8.77], [5.53, 6.74, 8.87], [5.63, 7.69, 0.13], [0.28, 9.66, 2.32], [9.4, 10.65, 0.78], [4.8, 4.57, 8.95], [9.06, 8.7, 1.98], [5.73, 3.05, 7.47], [8.26, 6.77, 0.99], [0.37, 8.35, 6.03], [6.05, 5.35, 0.02], [1.66, 9.55, 9.72], [5.05, 3.69, 2.22], [9.42, 10.73, 3.34], [9.05, 8.5, 10.25], [7.51, 0.6, 4.48], [3.98, 8.17, 3.62], [0.03, 8.52, 0.24], [7.35, 10.41, 2.39], [10.99, 3.78, 5.33], [10.52, 10.38, 9.7], [4.53, 1.13, 7.62], [5.1, 9.92, 1.27], [2.12, 8.2, 7.76], [3.1, 7.0, 5.65], [7.06, 3.82, 9.37], [9.12, 9.28, 7.89], [10.8, 3.14, 7.87], [5.62, 8.13, 5.27], [0.07, 7.09, 2.16]], "Fe": [[3.22, 10.87, 10.9], [8.36, 4.56, 0.16], [7.66, 6.46, 9.78], [5.57, 1.14, 2.81], [6.88, 0.52, 0.41], [1.5, 8.11, 3.8], [1.33, 2.18, 4.15], [10.89, 6.21, 4.61], [0.49, 10.66, 4.66], [4.42, 10.28, 5.79], [3.28, 10.3, 8.0], [10.26, 6.37, 10.56], [1.59, 5.49, 0.56], [3.94, 8.51, 9.66], [1.68, 7.02, 9.79], [6.56, 1.52, 9.27], [5.07, 5.9, 6.54], [9.2, 7.76, 6.01], [4.24, 2.39, 9.61], [6.4, 7.78, 2.57], [9.92, 1.8, 4.39], [0.62, 10.24, 7.37], [5.12, 1.31, 5.28], [4.68, 6.04, 1.76], [5.34, 10.54, 9.78], [7.78, 8.95, 4.35], [8.83, 6.64, 3.36], [2.43, 9.29, 5.69]], "Y": [[0.6, 5.76, 7.4], [3.03, 3.45, 6.56], [8.11, 2.24, 2.34], [2.06, 2.49, 1.09], [10.51, 4.33, 2.17], [2.71, 8.22, 1.18], [2.42, 5.15, 3.49], [6.82, 10.49, 6.96], [9.49, 2.02, 10.36], [8.39, 2.55, 6.81], [6.19, 3.76, 4.77], [2.95, 10.92, 3.1], [1.56, 1.4, 8.99]]}}, "density": {"method": "The volume that VASP's r²SCAN gave after the learned potential's quench.", "known_error": "Against 31 measured amorphous metals it was 3% high on average, and its root-mean-square error in a change was 9%.", "g_per_cm3": 7.57}}